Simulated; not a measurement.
{"formula": "Gd2Mn3Cu9P7", "space_group": "P-6", "property": "relaxed structure and formation energy", "method": {"name": "r²SCAN", "program": "dft", "known_error": "On magnetic metals in our tests, it missed measured formation enthalpies by 0.08 eV per atom and volumes by 2% on average. Its competing phases and elements may have used any of our builds. Put on one zero, their energies agreed within 0.13 meV per atom in nine of ten, but about one magnetic run in fifty ended in another state."}, "notes": ["A learned potential took the relaxation's first steps, and DFT finished it. No distortion of lower symmetry was looked for, except any that an order of spins or orbitals brings, so the crystal may be unstable against one.", "The hull is built from a list of measured and predicted phases of these elements, in the same method. Most of those were relaxed by a learned potential and then loosely by DFT, which in a few left the potential's cell as it was.", "In our tests the cohesive energies of 22 transition metals missed by 0.4 eV per atom on average, and a compound carries its elements' errors in proportion.", "The states at the Fermi level are averaged over about 0.1 eV.", "A label such as Gd1 counts that element's sites, in the structure's order.", "Our list of phases has no other structure of this formula, so none was compared.", "r²SCAN can give a metal moments that are too large, or that the real one lacks, and can choose the wrong order."], "caution": "Some of these results are doubtful; see the notes after them.", "structure": {"cell": {"a": 9.539, "c": 3.792}, "sites": [["Gd", "1a", 0, 0, 0], ["Gd", "1d", "1/3", "2/3", 0.5], ["Mn", "3j", 0.4466, 0.206, 0], ["Cu", "3j", 0.0948, 0.7203, 0], ["Cu", "3k", 0.0435, 0.2854, 0.5], ["Cu", "3k", 0.5015, 0.4497, 0.5], ["P", "1f", "2/3", "1/3", 0.5], ["P", "3j", 0.082, 0.4582, 0], ["P", "3k", 0.2473, 0.2078, 0.5]], "relaxed_in": "r²SCAN", "before_relaxation": {"source": "a measured one from the Crystallography Open Database", "space_group": "P-6", "cell": {"a": 9.598, "c": 3.798}, "sites": [["Gd", "1a", 0, 0, 0], ["Gd", "1d", "1/3", "2/3", 0.5], ["Mn", "3j", 0.4448, 0.2042, 0], ["Cu", "3j", 0.0955, 0.7214, 0], ["Cu", "3k", 0.0452, 0.2859, 0.5], ["Cu", "3k", 0.5006, 0.4494, 0.5], ["P", "1f", "2/3", "1/3", 0.5], ["P", "3j", 0.0835, 0.4609, 0], ["P", "3k", 0.2463, 0.2057, 0.5]]}}, "values": {"formation_energy_eV_per_atom": -0.568, "energy_above_hull_meV_per_atom": 0, "cohesive_energy_eV_per_atom": 4.21, "band_gap_eV": 0.0, "states_at_fermi_level_per_eV_per_atom": 0.08, "unenhanced_sommerfeld_coefficient_mJ_per_K2_per_mol_of_atoms": 0.2, "density_g_per_cm3": 7.05, "volume_Å3_per_atom": 14.23, "magnetic_order": "ferrimagnetic", "kind_of_order_is_decided_in_this_method": false, "net_moment_μB_per_formula_unit": 9.2, "dimensions_of_bonding": 3, "is_polar": false, "nearest_neighbours_Å": {"Cu–P": 2.34, "Mn–P": 2.48, "Gd–P": 2.9}, "neighbours": {"Gd1": "6 P at 2.90 Å, 9 Cu (6 at 3.17 and 3 at 3.22 Å), 3 Mn at 3.69 Å and 2 Gd at 3.79 Å [GdP₆ trigonal prism]", "Gd2": "6 P at 2.92 Å, 12 Cu (9 at 3.19 and 3 at 3.29 Å) and 2 Gd at 3.79 Å [GdP₆ trigonal prism]", "Mn": "5 P (1 at 2.48, 2 at 2.63 and 2 at 2.69 Å), 7 Cu at 2.77 to 2.90 Å and 2 Mn at 3.16 Å", "Cu1": "4 P (3 at 2.39 and 1 at 2.44 Å), 4 Cu (2 at 2.66 and 2 at 2.73 Å), 1 Mn at 2.77 Å and 3 Gd (2 at 3.19 and 1 at 3.22 Å) [CuP₄ tetrahedron, angles 105 to 112°]", "Cu2": "4 P (1 at 2.37, 1 at 2.40 and 2 at 2.42 Å), 3 Cu (1 at 2.61 and 2 at 2.73 Å), 2 Mn at 2.90 Å and 3 Gd (2 at 3.17 and 1 at 3.29 Å) [CuP₄ tetrahedron, angles 103 to 114°]", "Cu3": "4 P (1 at 2.34, 1 at 2.37 and 2 at 2.42 Å), 3 Cu (1 at 2.61 and 2 at 2.66 Å), 4 Mn (2 at 2.84 and 2 at 2.86 Å) and 1 Gd at 3.19 Å [CuP₄ tetrahedron, angles 98 to 114°]", "P1": "3 Cu at 2.34 Å and 6 Mn at 2.63 Å [PCu₃Mn₆ tricapped trigonal prism]", "P2": "6 Cu (1 at 2.39, 4 at 2.42 and 1 at 2.44 Å), 1 Mn at 2.48 Å and 2 Gd at 2.92 Å", "P3": "5 Cu (2 at 2.37, 2 at 2.39 and 1 at 2.40 Å), 2 Mn at 2.69 Å and 2 Gd at 2.90 Å"}, "lowest_mixture_of_other_formulas": [{"formula": "GdCu4P2", "space_group": "P4_2/mnm", "share_of_atoms": 0.667, "formation_energy_eV_per_atom": -0.588, "structure_is_by_analogy": true}, {"formula": "MnP", "space_group": "Pnma", "share_of_atoms": 0.238, "formation_energy_eV_per_atom": -0.558, "structure_is_from": "the Materials Project"}, {"formula": "MnCu2P", "space_group": "I4_1/amd", "share_of_atoms": 0.095, "formation_energy_eV_per_atom": -0.297, "structure_is_from": "our own calculations"}], "energy_above_that_mixture_meV_per_atom": -15}, "measured": ["Measured at 173 K: a = 9.598 Å and c = 3.798 Å (Stoyko et al., Inorganic Chemistry, 2013; COD 4333630). The relaxed volume is 1.4% smaller. In the measured cell, the relaxed fractional coordinates put every atom within 0.03 Å of its measured place.", "Measured: volume 14.43 Å³/atom (173 K, diffraction)."], "notes_on_the_results": {"notes": ["Through its 6 P, Gd1 shares faces with 2 Gd, edges with 3 Mn and 9 Cu, and corners with 6 Mn and 12 Cu. Through its 6 P, Gd2 shares faces with 2 Gd, edges with 12 Cu, and corners with 6 Mn and 12 Cu. Through its 5 P, Mn shares edges with 1 Gd, 4 Mn and 7 Cu, and corners with 4 Gd, 4 Mn (Mn–P–Mn 139°) and 8 Cu. Through its 4 P, Cu1 shares edges with 3 Gd, 1 Mn and 4 Cu, and corners with 2 Gd, 4 Mn and 10 Cu (Cu–P–Cu 105 to 134°). Through its 4 P, Cu2 shares edges with 3 Gd, 2 Mn and 3 Cu, and corners with 2 Gd, 2 Mn and 12 Cu (Cu–P–Cu 103 to 144°). Through its 4 P, Cu3 shares edges with 1 Gd, 4 Mn and 3 Cu, and corners with 4 Gd, 2 Mn and 10 Cu (Cu–P–Cu 103 to 144°).", "The formation energy is relative to ferromagnetic hcp Gd, antiferromagnetic δ-Mn (lower in r²SCAN than its usual form), fcc Cu and black P (measured enthalpies usually start from red P or else from white P, which lies higher).", "The relaxed crystal is itself among the listed phases, and the Materials Project or the COD lists a sample in its space group.", "The magnetic order is undecided, since the lowest states are too close to rank with confidence.", "A non-collinear magnetic order, of which none was calculated, is likely to be lower.", "In its magnetic order, a distortion shifts atoms by up to 0.04 Å, which is averaged out in the structure that is given.", "It has no gap, as the valence and conduction bands overlap, by at least 0.54 eV."]}, "run_times": {"relaxation_and_ground_state": ["r²SCAN single point (21 atoms, 54 k-points, spin-polarised): 47 s on 4 vCPUs (AMD EPYC).", "r²SCAN single point, 22 runs (spin-polarised): from 15 s (21 atoms, 160 k-points, light settings) to 2.4 min (42 atoms, 234 k-points) on 16 vCPUs (AMD EPYC), summing to 22 min.", "r²SCAN relaxation, 4 runs (spin-polarised, 5 steps): from 45 s to 1.7 min (both of those: 21 atoms, 160 k-points) on 16 vCPUs (AMD EPYC), summing to 5.2 min.", "r²SCAN single point with band energies, 3 runs (21 atoms, 468 k-points, spin-polarised): from 1.8 min (bands at 20 k-points) to 2.9 min (bands at 228 k-points) on 16 vCPUs (AMD EPYC), summing to 6.7 min.", "Together these used 9.2 vCPU-hours."]}}